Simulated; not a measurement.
{"material": "amorphous SiO₂/largely crystalline HfO₂ with an oxide layer of 75% Al and 25% W", "family": "dipole layers between amorphous silica and largely crystalline hafnia", "design": {"dopant": "W", "codopant": "Al", "share": 75}, "added_cations_1e14_per_cm2": {"Al": 5.44, "W": 1.81}, "method": "Learned potentials made this structure. NEP89 quenched the two films, and PET-MAD relaxed them, and then, with every mass set to 25 u, melted the middle of the stack at 5000 K, held it at 3200 K for 4.5 ps, cooled it to 1400 K in 9 ps and then to 100 K, and relaxed it. r²SCAN at 500 eV (PAW, Γ point, dipole correction) then relaxed it for up to 12 steps, towards 0.12 eV/Å. Atoms tagged 0 stayed where the potentials put them, and those tagged 2 moved as one body. The undoped stacks' and crystalline oxides' values were calculated beforehand in the DFT code, with the same PAW files. A threshold shift is the vacuum step of a blank, which is the same stack with a layer of HfO₂, less this stack's.", "check_against_measurements": "This method missed its check: for six elements, differences between mean shifts were 0.32 V off, where 0.25 was allowed and predicting no change gives 0.44. That supports a large change's direction, and not its size. The other quantities are unchecked. Measured with Al alone, in other stacks: +40 mV for each 10¹⁴/cm² (Suarez-Segovia et al., IEEE Electron Device Letters), and +0.12 V for 0.56 nm of its oxide (Zheng et al., IEEE Transactions on Electron Devices, 2022). No measured shift was compared for W.", "limits": "There is no silicon channel, gate metal or fixed charge, and the layer was put at the interface by hand. The potentials have no explicit long-range electrostatics. PET-MAD's energies favour large dipoles more than r²SCAN's do, so it probably exaggerates differences between layers. The slab's free faces can set its gap. The melt's height is fixed by an assumed volume for each oxide, which the added thickness mostly repeats.", "note": "This is one small glass. Its step scatters from glass to glass by 0.6 to 1.2 V, depending on the layer, so only the mean of many is a prediction. A state's shares are as the DFT code divides it among the atoms, and another division would give other shares.", "zero_of_the_shifts": "The blank only adds HfO₂ to HfO₂, which should shift nothing, yet its vacuum step lies 0.26 ± 0.05 V from that of the stack with no layer, for an unknown cause. So the zero of these shifts is unsure by about that much, and those from the blank were mostly more negative than the measured ones.", "threshold_shift_of_all_cells_V": {"mean": 0.065, "standard_error": 0.077, "cells": 125, "mean_from_the_stack_with_no_layer": 0.329}, "r2SCAN": {"vacuum_step_hafnia_less_silica_eV": -0.742, "slab_gap_eV": 2.547, "highest_filled_state_shares": {"Si": 0.0, "O": 0.94, "Hf": 0.03, "Al": 0.03, "W": 0.0}, "lowest_empty_state_shares": {"Si": 0.02, "O": 0.4, "Hf": 0.0, "Al": 0.01, "W": 0.57}, "threshold_shift_V": -1.111, "largest_force_left_eV_per_angstrom": 0.079, "dopants": {"Al": {"effective_coordination_number": 3.77, "oxygen_bond_angstrom": 1.758, "share_of_its_oxygens_on_Si": 0.28, "share_of_its_oxygens_on_Hf": 0.44}, "W": {"effective_coordination_number": 4.55, "oxygen_bond_angstrom": 1.825, "share_of_its_oxygens_on_Si": 0.5, "share_of_its_oxygens_on_Hf": 0.1}}, "Si_O_Si_bridges": 43, "oxygens_on_one_Si": 10, "O_O_bonds": 0}, "structure_from_the_learned_potentials": {"cell_angstrom": [10.5, 10.5, 29.0], "elements": "Si Si Si O O O O O Si O O O O O O O O O Si O Si O O O Si O O O O O Si O Si O O Si Si O Si Si Si O O O Si O O O Si O O Si O Si Si O O O O O O O O Si O O O Si Si O Si Si Hf O O Hf Hf O Hf O O O O O O Hf O Hf O Hf Hf O O Hf Hf O O O O Hf O O Hf O O O O Hf Hf Hf O Hf O O O O O Hf O O O O O Hf O Hf Hf O Hf O O O Hf O Hf O O O O O Hf O O O O O O O Al Al O O O O W O W Al O O Al Al Al O O O O", "tags": "10100011001001011011010010101011010110001111011001101101000110010101100012212221222112122222121212221112112111221111212111212122111122222121112111111111111111111111111", "positions_angstrom": [[5.545, 6.645, 11.13], [5.356, 6.507, 5.912], [5.477, 1.754, 9.292], [4.18, 5.397, 5.752], [1.628, 4.806, 5.68], [1.114, 8.47, 7.846], [2.169, 2.101, 13.793], [4.802, 2.696, 10.393], [8.049, 5.33, 6.124], [6.78, 2.412, 8.577], [10.175, 1.856, 13.13], [6.089, 2.103, 6.06], [2.906, 4.525, 7.976], [5.404, 0.17, 15.085], [0.042, 10.028, 6.048], [8.688, 2.95, 11.289], [5.742, 5.049, 10.991], [6.75, 5.894, 5.319], [2.704, 5.661, 9.231], [5.818, 9.692, 12.459], [1.043, 8.726, 6.254], [5.602, 7.652, 9.845], [2.514, 9.02, 5.695], [9.442, 9.755, 8.38], [0.684, 1.688, 9.529], [4.476, 9.098, 7.599], [2.964, 8.938, 11.054], [7.927, 3.803, 6.633], [1.455, 0.035, 12.444], [8.487, 1.21, 6.83], [9.81, 4.028, 10.721], [2.044, 0.874, 9.983], [0.017, 8.71, 9.004], [10.397, 4.691, 12.042], [3.513, 2.834, 6.039], [1.035, 0.961, 13.682], [9.244, 1.515, 11.771], [0.571, 7.324, 5.594], [4.574, 1.642, 6.412], [4.758, 7.742, 8.432], [5.877, 1.672, 14.624], [10.09, 0.99, 10.518], [6.031, 0.592, 10.326], [6.088, 1.676, 12.987], [0.358, 5.767, 6.033], [0.531, 3.263, 9.888], [0.594, 9.17, 10.402], [5.62, 6.753, 7.495], [9.351, 6.058, 8.559], [1.777, 6.54, 10.381], [9.021, 4.944, 9.663], [4.083, 9.208, 6.018], [3.287, 4.685, 10.333], [2.583, 7.394, 11.562], [9.804, 0.37, 7.252], [9.637, 7.41, 9.341], [4.896, 7.964, 5.293], [0.142, 5.61, 7.654], [4.504, 1.344, 8.017], [8.098, 0.426, 12.041], [3.848, 3.866, 12.694], [0.369, 1.413, 7.956], [4.37, 0.25, 5.594], [4.44, 4.034, 11.208], [9.456, 5.36, 5.298], [2.032, 7.381, 13.079], [3.315, 7.041, 8.599], [1.81, 10.068, 10.96], [6.488, 0.566, 11.881], [8.207, 6.273, 7.445], [3.06, 4.377, 6.352], [7.349, 2.369, 7.041], [6.442, 7.626, 18.427], [9.907, 5.212, 23.65], [6.41, 8.019, 23.706], [8.227, 10.119, 19.571], [1.16, 9.17, 23.275], [9.909, 10.462, 23.652], [8.157, 3.92, 23.28], [6.455, 3.802, 19.874], [1.159, 7.7, 21.884], [1.157, 5.176, 21.692], [2.907, 5.213, 23.646], [4.687, 3.466, 18.1], [8.172, 1.15, 18.203], [2.909, 1.337, 22.176], [2.834, 3.812, 19.758], [8.16, 9.169, 23.279], [6.405, 2.77, 23.707], [6.408, 1.333, 22.181], [1.158, 3.92, 23.274], [8.156, 2.449, 21.893], [9.909, 2.933, 16.392], [2.909, 6.587, 22.176], [8.116, 4.98, 19.536], [4.667, 10.426, 21.694], [8.112, 8.784, 17.983], [2.909, 8.023, 23.702], [4.664, 5.177, 21.694], [4.659, 3.92, 23.277], [2.457, 8.007, 16.013], [3.025, 6.319, 20.035], [1.051, 10.176, 19.485], [8.159, 7.7, 21.89], [7.872, 3.691, 17.705], [7.959, 6.335, 18.079], [8.158, 5.173, 21.696], [3.062, 7.573, 18.104], [9.824, 7.433, 18.075], [2.836, 2.464, 18.215], [4.661, 7.701, 21.888], [9.906, 1.334, 22.179], [2.905, 9.069, 19.435], [9.83, 3.814, 19.678], [10.127, 5.978, 16.695], [6.369, 6.344, 20.056], [8.158, 10.424, 21.697], [6.423, 2.378, 18.422], [6.408, 5.21, 23.653], [9.897, 1.006, 20.065], [4.099, 6.825, 11.798], [4.696, 6.364, 18.056], [1.157, 10.426, 21.692], [9.848, 2.333, 18.354], [9.912, 8.022, 23.702], [4.671, 10.256, 19.587], [4.662, 9.17, 23.277], [1.156, 2.449, 21.885], [1.179, 5.11, 19.588], [3.306, 5.399, 14.87], [6.341, 1.101, 20.057], [9.838, 6.313, 19.93], [6.41, 6.584, 22.18], [4.659, 2.451, 21.887], [9.908, 6.585, 22.178], [6.409, 10.46, 23.655], [2.91, 10.463, 23.645], [4.751, 2.814, 14.831], [2.906, 2.773, 23.7], [6.36, 9.056, 19.845], [4.635, 4.927, 19.584], [3.055, 1.098, 19.921], [9.909, 2.772, 23.704], [9.938, 8.99, 19.779], [0.656, 9.15, 17.612], [0.744, 0.02, 14.925], [7.065, 2.138, 15.61], [2.9, 0.153, 16.666], [0.404, 4.461, 16.34], [1.578, 9.647, 16.189], [1.021, 4.281, 14.653], [1.314, 6.701, 18.354], [4.989, 0.951, 17.905], [8.657, 4.222, 14.462], [6.104, 8.316, 13.62], [7.4, 8.437, 14.707], [3.086, 3.605, 14.528], [4.575, 10.327, 16.587], [4.88, 8.894, 17.63], [1.073, 1.305, 18.23], [10.121, 4.031, 13.613], [8.261, 3.382, 15.909], [2.936, 7.103, 14.56], [6.612, 7.11, 12.317], [2.758, 3.045, 16.196], [1.211, 3.93, 17.886], [4.657, 7.743, 14.475]]}, "structure_after_r2SCAN": {"cell_angstrom": [10.5, 10.5, 29.0], "elements": "Si Si Si O O O O O Si O O O O O O O O O Si O Si O O O Si O O O O O Si O Si O O Si Si O Si Si Si O O O Si O O O Si O O Si O Si Si O O O O O O O O Si O O O Si Si O Si Si Hf O O Hf Hf O Hf O O O O O O Hf O Hf O Hf Hf O O Hf Hf O O O O Hf O O Hf O O O O Hf Hf Hf O Hf O O O O O Hf O O O O O Hf O Hf Hf O Hf O O O Hf O Hf O O O O O Hf O O O O O O O Al Al O O O O W O W Al O O Al Al Al O O O O", "tags": "10100011001001011011010010101011010110001111011001101101000110010101100012212221222112122222121212221112112111221111212111212122111122222121112111111111111111111111111", "positions_angstrom": [[5.512, 6.664, 11.157], [5.356, 6.507, 5.912], [5.475, 1.753, 9.273], [4.18, 5.397, 5.752], [1.628, 4.806, 5.68], [1.114, 8.47, 7.846], [2.061, 2.117, 13.696], [4.824, 2.702, 10.376], [8.049, 5.33, 6.124], [6.78, 2.412, 8.577], [10.105, 1.856, 13.025], [6.089, 2.103, 6.06], [2.906, 4.525, 7.976], [5.415, 0.104, 14.909], [0.042, 10.028, 6.048], [8.642, 2.915, 11.163], [5.752, 5.071, 11.019], [6.75, 5.894, 5.319], [2.703, 5.658, 9.211], [5.764, 9.698, 12.37], [1.043, 8.726, 6.254], [5.588, 7.65, 9.853], [2.514, 9.02, 5.695], [9.442, 9.755, 8.38], [0.704, 1.691, 9.513], [4.476, 9.098, 7.599], [2.96, 8.917, 10.98], [7.927, 3.803, 6.633], [1.482, 0.041, 12.392], [8.487, 1.21, 6.83], [9.772, 4.004, 10.648], [2.063, 0.871, 9.943], [0.017, 8.71, 9.004], [10.341, 4.697, 11.949], [3.513, 2.834, 6.039], [0.944, 0.963, 13.588], [9.199, 1.493, 11.673], [0.571, 7.324, 5.594], [4.574, 1.642, 6.412], [4.758, 7.742, 8.432], [5.829, 1.652, 14.5], [10.1, 0.973, 10.463], [6.008, 0.559, 10.251], [6.119, 1.686, 12.882], [0.358, 5.767, 6.033], [0.53, 3.264, 9.853], [0.588, 9.17, 10.399], [5.62, 6.753, 7.495], [9.351, 6.058, 8.559], [1.737, 6.511, 10.322], [8.977, 4.916, 9.602], [4.083, 9.208, 6.018], [3.316, 4.697, 10.302], [2.532, 7.385, 11.495], [9.804, 0.37, 7.252], [9.638, 7.406, 9.342], [4.896, 7.964, 5.293], [0.142, 5.61, 7.654], [4.504, 1.344, 8.017], [8.079, 0.378, 11.923], [3.815, 3.844, 12.628], [0.369, 1.413, 7.956], [4.37, 0.25, 5.594], [4.462, 4.044, 11.177], [9.456, 5.36, 5.298], [1.935, 7.382, 12.986], [3.315, 7.041, 8.599], [1.825, 10.063, 10.919], [6.471, 0.538, 11.797], [8.207, 6.273, 7.445], [3.06, 4.377, 6.352], [7.349, 2.369, 7.041], [6.365, 7.66, 18.208], [9.834, 5.243, 23.419], [6.337, 8.05, 23.474], [8.142, 10.153, 19.347], [1.087, 9.201, 23.043], [9.836, 10.493, 23.42], [8.084, 3.951, 23.048], [6.39, 3.822, 19.64], [1.086, 7.731, 21.653], [1.084, 5.207, 21.461], [2.834, 5.244, 23.414], [4.614, 3.518, 17.897], [8.111, 1.192, 17.991], [2.836, 1.368, 21.944], [2.765, 3.871, 19.584], [8.088, 9.2, 23.048], [6.332, 2.801, 23.475], [6.335, 1.364, 21.95], [1.085, 3.951, 23.042], [8.083, 2.48, 21.661], [9.852, 2.958, 16.185], [2.836, 6.618, 21.944], [8.04, 5.01, 19.308], [4.594, 10.457, 21.462], [8.03, 8.83, 17.775], [2.836, 8.054, 23.47], [4.591, 5.208, 21.463], [4.586, 3.951, 23.045], [2.3, 7.95, 15.871], [2.969, 6.371, 19.796], [0.957, 10.19, 19.271], [8.086, 7.73, 21.658], [7.819, 3.733, 17.504], [7.869, 6.369, 17.846], [8.085, 5.204, 21.464], [2.985, 7.593, 17.934], [9.73, 7.471, 17.862], [2.784, 2.513, 18.087], [4.588, 7.732, 21.656], [9.833, 1.365, 21.947], [2.815, 9.125, 19.22], [9.763, 3.847, 19.464], [10.063, 6.006, 16.504], [6.3, 6.368, 19.825], [8.085, 10.455, 21.465], [6.345, 2.406, 18.174], [6.335, 5.241, 23.422], [9.825, 1.034, 19.833], [4.037, 6.804, 11.766], [4.629, 6.396, 17.836], [1.084, 10.457, 21.46], [9.8, 2.356, 18.157], [9.839, 8.053, 23.471], [4.6, 10.289, 19.369], [4.589, 9.201, 23.045], [1.083, 2.48, 21.653], [1.088, 5.159, 19.377], [3.264, 5.383, 14.756], [6.256, 1.131, 19.805], [9.741, 6.344, 19.707], [6.337, 6.615, 21.948], [4.586, 2.482, 21.655], [9.835, 6.616, 21.946], [6.336, 10.491, 23.423], [2.837, 10.494, 23.413], [4.644, 2.71, 14.719], [2.834, 2.804, 23.468], [6.278, 9.082, 19.632], [4.581, 4.967, 19.363], [3.007, 1.146, 19.724], [9.836, 2.803, 23.472], [9.846, 9.019, 19.588], [0.53, 9.198, 17.411], [0.553, 0.004, 14.782], [6.963, 2.155, 15.531], [2.813, 0.095, 16.312], [0.339, 4.495, 16.177], [1.455, 9.607, 15.979], [0.961, 4.326, 14.502], [1.21, 6.776, 18.194], [4.847, 1.003, 17.669], [8.541, 4.21, 14.275], [6.014, 8.402, 13.643], [7.317, 8.455, 14.728], [3.01, 3.589, 14.416], [4.476, 10.333, 16.377], [4.788, 8.934, 17.443], [1.036, 1.336, 18.028], [10.042, 4.048, 13.502], [8.191, 3.396, 15.741], [2.844, 7.072, 14.448], [6.522, 7.156, 12.378], [2.674, 3.045, 16.069], [1.145, 3.976, 17.7], [4.534, 7.797, 14.424]]}, "run_times": ["melt and quench of 2 cells with the learned potential PET-MAD, 64 runs (167 atoms): 2,477 to 5,431 s each on 4 vCPUs (AMD EPYC, Intel Xeon).", "r²SCAN relaxation, 128 runs (167 atoms): 90 to 1,024 s each on 16 vCPUs (AMD EPYC, Intel Xeon).", "HSE06 single point, 4 runs (167 atoms): 403 to 511 s each on 16 vCPUs (AMD EPYC)."]}